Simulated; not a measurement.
{"formula": "Au3Zn2Al2", "space_group": "C2/m", "property": "Bader charges", "method": {"name": "r²SCAN, with Bader's analysis of the density", "program": "our DFT code", "known_error": "In our tests on over 100 crystals, our DFT code's and VASP's mean charges of an element differed by 0.01 e in the median, and by about 0.3 e at most, in perchlorates, where our DFT code's match a calculation with all the electrons."}, "notes": ["Sites are numbered by element in the order of the structure's list, and are given only where an element's atoms differ by 0.05 e or more.", "A Bader charge is not an oxidation state: in a salt it's usually smaller, and in an alloy it also counts how the atoms share the space.", "Our own script averages the atoms' charges, and gives any maximum of the density on a bond between two like atoms of a non-metal or metalloid to those atoms.", "Electrons between the atoms, as in an electride, count as an atom's unless the density has a maximum there.", "The values leave out spin–orbit coupling."], "structure": {"cell": {"a": 7.953, "b": 4.141, "c": 7.937, "beta": 115.02}, "sites": [["Au", "2a", 0, 0, 0], ["Au", "4i", 0.262, 0, 0.724], ["Zn", "4i", 0.3664, 0, 0.1343], ["Al", "4i", 0.0976, 0, 0.3751]], "relaxed_in": "r²SCAN", "starting_structure": "a calculated one from the Alexandria database"}, "values": {"mean_charges_e": {"Au": -1.58, "Zn": 0.47, "Al": 1.9}, "charges_of_unlike_sites_e": {"Au1": -0.86, "Au2": -1.94}, "mean_basin_volumes_Å3": {"Au": 26.0, "Zn": 12.8, "Al": 7.5}}, "ground_state": {"method": "r²SCAN", "program": "our DFT code", "energy_above_hull_meV_per_atom": 34, "magnetic_order": "none"}, "run_times": {"this_property": ["Our DFT code, r²SCAN single point with Bader charges (7 atoms, 720 k-points): 25 s on 4 vCPUs (AMD EPYC)."]}}